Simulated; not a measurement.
{"material": "amorphous Zn₅₈Sn₃₀Ga₁₂ oxide", "nominal_atomic_percent": {"Ga": 5.08, "O": 57.63, "Sn": 12.71, "Zn": 24.58}, "how_its_cells_were_made": "The learned potential PET-MAD-S 1.6 cooled 6 melts of about 100 atoms (starting temperature 3200 to 4100 K) at 71 to 230 K/ps, with its pressure corrected to DFT's, to 45% of their starting temperature, and then to 300 K in a few ps. VASP, in r²SCAN+rVV10 without spin, then relaxed each glass's atoms and volume at 0 K. Springs kept the hot anions from pairing. So fast a quench leaves more disorder than a real glass has, and the composition may really crystallise or unmix.", "cells": 6, "density": {"method": "The volume that VASP's r²SCAN+rVV10 gave after the learned potential's quench.", "known_error": "It was 4% from the measured density (root mean square) in 45 oxide glasses and dense films.", "g_per_cm3": 5.92}, "thermal_conductivity": {"method": "Calculated by the harmonic theory of Allen and Feldman, in r²SCAN+rVV10 without spin, by our plane-wave PAW DFT code. That relaxed each cell's atoms again at its volume, to 0.003 eV/Å, and found its force constants by perturbation theory, at 500 eV and Γ. They were interpolated to 4×4×4 wavevectors, with the long-ranged forces of the Born charges. A mode's diffusivity sums its couplings to the others by the heat flux, and we gave that sum's delta function a Gaussian's standard deviation of 0.95 to 1 meV, which is four spacings of the lower half of the modes. The modes have Bose–Einstein statistics, and the structure is frozen at every temperature. Anharmonicity, the long free paths of sound waves, any electrons' heat and a film's interfaces are left out.", "known_error": "It usually reads low, and it failed its check on films. For about 55 bulk oxide glasses at room temperature, it gave a median 0.8 of the measured value, and 0.65 to 1.1 for eight in ten. About a quarter of those were measured as diffusivities, which we multiplied by our own heat capacities. For 19 oxide and nitride films the median was 0.8 too, but that range was 0.5 to 1.6, and it predicted the changes between one laboratory's films no better than assuming none. In–Zn and In–Ga–Zn oxides read 0.45 to 0.75, and no oxide of Hf or Zr could be checked. Other temperatures are nearly unchecked, and the cold values can be much lower still, as Si₃N₄'s was at 100 K.", "numerical_tests": "In tests on three to fourteen oxide cells each, other k-points, a higher cutoff or HSE06 moved the value at 300 K by under 2%. Twice the atoms moved Al₂O₃'s by 2%, and SiO₂'s by −1 ± 8%. VASP's force constants, with our own sum, agreed within 3% in two cells.", "cautions": ["Some of these results are doubtful; see the notes after them."], "at_300_k_w_per_m_k": 0.796, "its_standard_error_over_the_cells": 0.01, "by_cell_at_300_k_w_per_m_k": {"1": 0.735, "2": 0.777, "3": 0.835, "4": 0.828, "5": 0.806, "6": 0.794}, "thermal_diffusivity_at_300_k_mm2_per_s": 0.304, "by_temperature_w_per_m_k": {"100 K": 0.456, "150 K": 0.595, "200 K": 0.688, "250 K": 0.752, "300 K": 0.796, "400 K": 0.849, "500 K": 0.878, "600 K": 0.895}, "notes_on_the_results": {"cautions": ["In cell 5, some interpolated modes away from Γ are imaginary, and are left out."]}}, "minimum_thermal_conductivity": {"method": "Cahill and Pohl's formula, for comparison, with the speeds of sound from Voigt's averages of VASP's r²SCAN+rVV10 elastic constants. For those a learned potential proposed how the ions follow a strain.", "known_error": "For about 75 oxides and nitrides, the value at 300 K was a median 1.0 times the measured one, and 0.7 to 1.6 for eight in ten. Such cells' Young's moduli average about a fifth under the measured ones, so the speeds are probably a tenth low.", "longitudinal_and_transverse_speeds_km_per_s": [4.99, 2.53], "at_300_k_w_per_m_k": 0.94, "at_high_temperature_w_per_m_k": 1.0}, "thermodynamics": {"method": "Our harmonic sums over the same r²SCAN+rVV10 modes of our DFT code, at constant volume.", "known_error": "They weren't checked against measurements. They leave out anharmonicity, expansion, the glass transition and the configurational entropy.", "heat_capacity_j_per_g_k": {"100 K": 0.201, "150 K": 0.289, "200 K": 0.357, "250 K": 0.407, "300 K": 0.443, "400 K": 0.488, "500 K": 0.513, "600 K": 0.528}, "vibrational_entropy_at_300_k_j_per_k_and_mole_of_atoms": 21.8, "zero_point_energy_mev_per_atom": 63.0}, "vibrations": {"method": "Our sums over the same harmonic r²SCAN+rVV10 modes and Allen–Feldman diffusivities of our DFT code, with the cells pooled. A participation ratio is 1 where all atoms share a mode's energy equally.", "known_error": "They weren't checked against measurements. In four cells of various glasses, VASP's wavenumbers agreed within about 5 cm⁻¹ (root mean square). So small a cell describes the lowest band poorly, and overstates a localised mode's participation ratio.", "columns": ["per cent of the modes", "their mean diffusivity in mm²/s", "per cent of the conductivity at 300 K", "their mean participation ratio at Γ", "per cent of the infrared intensity at Γ, by the Born charges of every cell"], "by_wavenumber_per_cm": {"0 to 50": [1.8, 0.82, 6.2, 0.2, 0.2], "50 to 100": [9.4, 0.437, 17.1, 0.29, 1.4], "100 to 150": [12.4, 0.387, 19.7, 0.34, 2.1], "150 to 200": [10.2, 0.371, 15.1, 0.39, 4.0], "200 to 250": [8.7, 0.319, 10.7, 0.4, 5.8], "250 to 300": [7.5, 0.234, 6.4, 0.38, 6.2], "300 to 350": [6.2, 0.182, 3.9, 0.29, 8.7], "350 to 400": [5.9, 0.194, 3.7, 0.24, 13.0], "400 to 450": [5.5, 0.21, 3.5, 0.23, 13.5], "450 to 500": [6.1, 0.224, 3.8, 0.24, 13.3], "500 to 550": [6.1, 0.227, 3.6, 0.24, 10.9], "550 to 600": [6.0, 0.211, 2.9, 0.22, 7.1], "600 to 650": [5.2, 0.176, 1.9, 0.17, 5.3], "650 to 700": [4.4, 0.127, 1.1, 0.13, 4.2], "700 to 750": [2.9, 0.088, 0.4, 0.08, 2.8], "750 to 800": [1.4, 0.032, 0.1, 0.04, 1.0], "800 to 850": [0.3, 0.01, 0.0, 0.01, 0.5], "850 to 900": [0.1, 0.003, 0.0, 0.02, 0.1]}}, "dielectric_response": {"method": "Perturbation theory in r²SCAN+rVV10 by our DFT code, on a shifted 2×2×2 mesh, with the ions' part from the harmonic modes at Γ. One soft mode can dominate that part in a cell, so these are medians over every cell.", "known_error": "These weren't themselves checked against measurements. In 356 oxide cells both constants were a median 2% above those of a method in VASP, whose static constant erred by about 25% against measured oxides. That one was 1.6 to 1.8 times too high for five of nine films with much La or Zr, and only 0.4 to 0.6 of the four highest measured constants, those of Nb₂O₅, SrTa₂O₆, LaLuO₃ and a bismuth borate.", "electronic_dielectric_constant": 4.14, "static_dielectric_constant": 14.1, "mean_born_charges_e": {"Ga": 2.94, "O": -2.05, "Sn": 3.94, "Zn": 2.16}}, "notes_on_the_results": {"remarks": ["1 of the 6 melts showed Bragg peaks at first, and ended amorphous only when cooled again, faster."]}, "run_times": ["r²SCAN+rVV10 relaxation, perturbation theory with a field and Allen–Feldman sums in our DFT code, 6 runs (97 to 104 atoms): 520 to 878 s each on 16 vCPUs (AMD EPYC, Intel Xeon)."]}